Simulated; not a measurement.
{"formula": "Bi6ZrO12", "space_group": "R-3", "property": "magnetic ground state among collinear orders", "method": {"name": "r²SCAN", "program": "dft", "known_error": "On oxides and halides that come out as metals without a U in our tests, it told rightly whether a magnet has a net moment or is an antiferromagnet in 25 of 44, and gave moments to 32 of 38 that have no magnetic order. Its competing phases and elements may have used one too. Put on one zero, their energies agreed within 0.13 meV per atom in nine of ten, but about one magnetic run in fifty ended in another state."}, "notes": ["The moments are spins alone, and a site's is that within a sphere whose radius is about 0.4 of its atom's shortest bond.", "A label such as O1 counts that element's sites, in the structure's order.", "The values with spin–orbit coupling rest on a further run, with no atom moved and the spins started along c. All the others leave it out.", "Without a U, r²SCAN can turn an insulating oxide or halide with moments into a metal.", "r²SCAN can give a metal moments that are too large, or that the real one lacks, and can choose the wrong order."], "caution": "Some of these results are doubtful; see the notes after them.", "values": {"magnetic_order": "ferromagnetic", "kind_of_order_is_decided_in_this_method": false, "net_moment_μB_per_formula_unit": 1.97, "magnetisation_T": 0.079, "site_moments_μB": {"Bi": 0.03, "O1": 0.12, "O2": 0.15}, "spin_polarisation_at_fermi_level_percent": -64, "with_spin_orbit": {"sizes_of_spin_moments_μB": {"O": 0.13}, "net_spin_moment_μB_per_formula_unit": 1.93}, "without_it_on_the_same_k_points": {"sizes_of_spin_moments_μB": {"O": 0.13}, "net_spin_moment_μB_per_formula_unit": 1.98}, "list_of_orders": [{"order": "parallel spins", "energy_meV_per_magnetic_atom": 0}, {"order": "no moments", "energy_meV_per_magnetic_atom": 3.7}]}, "structure": {"cell": {"a": 10.237, "c": 9.611}, "sites": [["Bi", "18f", 0.0451, 0.2464, 0.6649], ["Zr", "3a", 0, 0, 0], ["O", "18f", 0.0395, 0.1898, 0.8827], ["O", "18f", 0.0378, 0.2056, 0.3824]], "relaxed_in": "r²SCAN", "starting_structure": "a calculated one from the Alexandria database"}, "ground_state": {"method": "r²SCAN", "program": "dft", "energy_above_hull_meV_per_atom": 91}, "notes_on_the_results": {"notes": ["By their coarse meshes of k-points, the list's energies can be several meV off.", "The polarisation is averaged over about 0.1 eV, and is negative since it favours the minority spin.", "The magnetic order is undecided, since the lowest states are too close to rank with confidence. One of them has no moments, and the values are for another.", "This is the lowest state found from seven collinear starts. The list's distances and energies, per O, are from rougher runs with fewer k-points, on the structure relaxed from parallel spins. With the full k-points, and relaxed only where that promised a gain, the best other state lies 3.8 meV per O higher.", "The ground state's Fermi level lies about 0.3 eV below a gap of about 3.1 eV, with 2 holes between them for every 19 atoms. The majority spin has a gap of 3.43 eV, with the Fermi level within 0.05 eV of its lower edge.", "By the formula's charges, its Bi has a partly filled s shell, so in the real crystal those ions may split into two valences, and have no moments. In our tests the lowest forms of BaBiO₃, SrBiO₃ and BiO₂ had two Bi sites and no moments."]}}